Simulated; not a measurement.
{"formula": "La4Ti5Si4O22", "space_group": "C2/m", "property": "electronic permittivity and Born charges", "method": {"name": "HSE06 perturbation theory, with the ions held, on the structure from r²SCAN+U (U = 1.4 eV on Ti)", "program": "dft", "known_error": "In our tests of HSE06 on 15 magnetic insulators, beside four in which it gave no value or didn't finish, the electronic permittivity was typically 6% from the measured one, and no crystal's mean error was much over 10%, except in two compounds of Eu, whose values were 20 and 51% too high."}, "notes": ["The remaining notes are on the crystal's structure and ground state.", "r²SCAN+U can choose the wrong magnetic order, or give one to a crystal that really has none.", "A U can give moments to a compound with one d electron that really has none, as it does the metal SrVO₃, and VO₂, whose ions really pair."], "caution": "Some of these results are doubtful; see the notes after them.", "structure": {"cell": {"a": 13.616, "b": 5.727, "c": 11.164, "beta": 100.71}, "sites": [["La", "4i", 0.1432, 0, 0.2585], ["La", "4i", 0.4298, 0, 0.2544], ["Ti", "2a", 0, 0, 0], ["Ti", "2b", 0, 0.5, 0], ["Ti", "2c", 0, 0, 0.5], ["Ti", "4e", 0.25, 0.25, 0], ["Si", "4i", 0.2038, 0, 0.7294], ["Si", "4i", 0.3608, 0, 0.544], ["O", "4i", 0.0901, 0, 0.6584], ["O", "4i", 0.1498, 0, 0.0214], ["O", "4i", 0.2806, 0, 0.6356], ["O", "4i", 0.3116, 0, 0.4031], ["O", "4i", 0.3592, 0, 0.0262], ["O", "8j", 0.0218, 0.2563, 0.1311], ["O", "8j", 0.0709, 0.2683, 0.4131], ["O", "8j", 0.2245, 0.2347, 0.8117]], "relaxed_in": "r²SCAN+U (U = 1.4 eV on Ti)", "starting_structure": "a calculated one from the Materials Project"}, "values": {"electronic_permittivity": null, "refractive_index": null, "principal_refractive_indices": null, "birefringence": null, "reflectance_below_the_gap": null, "electronic_polarisability_Å3_per_formula_unit": null, "electronic_permittivity_tensor": null, "born_charges_e": null}, "ground_state": {"method": "r²SCAN+U", "program": "dft", "energy_above_hull_meV_per_atom": 0, "magnetic_order": "ferrimagnetic", "kind_of_order_is_decided_in_this_method": false}, "notes_on_the_results": {"notes": ["No permittivity is given. In HSE06 this magnet came out with no gap, or almost none. Its states weren't searched in that functional, so that needn't be the lowest.", "The remaining notes are on the crystal's structure and ground state.", "The magnetic order is undecided, since the lowest states are too close to rank with confidence."]}, "run_times": {"this_property": ["HSE06 single point (35 atoms, 24 k-points, spin-polarised): 75 min on 16 vCPUs (AMD EPYC)."]}}